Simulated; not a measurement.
{"formula": "Ca2LaPaSe6", "space_group": "R3", "property": "refractive index and optical absorption", "method": {"name": "r²SCAN+rVV10 by independent particles, moved to HSE06's gap, without excitons, local fields, phonons or spin–orbit coupling", "program": "dft", "known_error": "In our tests on 54 crystals with direct gaps over 1.2 eV, it missed the refractive index measured below the gap by 3% on average, while Abbe numbers were about a quarter too high, and absorption near the edge was often only half the measured."}, "notes": ["The onsets share the error of HSE06's gap. In our three tests on gaps that end in an empty f level, HSE06 without spin–orbit coupling lay 0 to 1.1 eV above the measured optical gap.", "Coordinates of k are in the reciprocal axes of the conventional cell.", "The remaining notes are on the crystal's structure and ground state.", "Few compounds of Pa have been made, so a missing competing phase is likelier than usual.", "The gap in r²SCAN+rVV10 is typically 20 to 30% too narrow, by our tests.", "With spin–orbit coupling a gap in r²SCAN+rVV10 is usually too narrow, so it needn't be nearer the real one than the gap without."], "caution": "Some of these results are doubtful; see the notes after them.", "values": {"refractive_index_at_long_wavelengths": 2.42, "electronic_permittivity": 5.87, "refractive_index_at_589_nm": 2.62, "refractive_index_at_589_nm_by_polarisation": {"across c": 2.61, "along c": 2.63}, "birefringence_at_long_wavelengths": 0.009, "birefringence_at_589_nm": 0.019, "abbe_number": 8.0, "onset_of_direct_absorption_at_1_per_μm_eV": 2.93, "onset_above_band_gap_eV": 0.07, "onset_of_direct_absorption_at_10_per_μm_eV": 3.11, "direct_absorption_at_589_nm_per_μm": 0, "efficiency_of_an_ideal_solar_cell_0.5_μm_thick_by_direct_absorption_percent": 5.2}, "structure": {"cell": {"a": 7.329, "c": 19.542}, "sites": [["Ca", "3a", 0, 0, 0], ["Ca", "3a", 0, 0, 0.4911], ["La", "3a", 0, 0, 0.2001], ["Pa", "3a", 0, 0, 0.6906], ["Se", "9b", 0.0067, 0.7111, 0.5997], ["Se", "9b", 0.0356, 0.3385, 0.7648]], "relaxed_in": "r²SCAN+rVV10", "starting_structure": "a calculated one from the Alexandria database"}, "ground_state": {"method": "r²SCAN+rVV10", "program": "dft", "energy_above_hull_meV_per_atom": 87, "magnetic_order": "none"}, "notes_on_the_results": {"notes": ["Every transition is moved up by 0.95 eV, which makes the least direct gap 2.87 eV, as in HSE06. That is also its band gap, to within 0.02 eV.", "The transition across r²SCAN+rVV10's least direct gap, at a point near k = (0.65, −0.4, 0.2), is forbidden or nearly so: its Kane energy 2|p|²/m is under 0.01 eV. The first transition at that point whose mean Kane energy is 1 eV or more lies 2.34 eV higher.", "The polarisations' onsets lie close together: their spread, from where one reaches 1 per μm to where all do, is 0.04 eV.", "Up to 10 eV, the mean ε₂, smoothed by 0.1 eV, has peaks of 5.7 at 3.5 eV, 8.6 at 5.3 eV, 5.8 at 6.9 eV and 6.2 at 8.2 eV.", "Sunlight (AM1.5G) offers 2.7 mA/cm² above the band gap of 2.86 eV, of which a film 500 nm thick on a mirror, with no reflection at its front, absorbs 2.2. With only the radiative loss of a perfect absorber with that gap, a film's efficiency would be 5.2%.", "If p, d or f levels of Pa form a band edge, spin–orbit coupling mixes them, which can brighten a weak or forbidden transition, though not one that parity forbids. r²SCAN+rVV10 misplaces the f levels of La and Pa, so the transitions from or to them are unreliable.", "Spin–orbit coupling, which is left out, narrows the least direct gap by 0.24 eV, and may move the onsets by as much. The Abbe number would be lower, with the edge so near to blue light."]}, "run_times": {"this_property": ["HSE06 single point with band energies (10 atoms, 50 k-points, bands at 3 k-points): 2.0 min on 16 vCPUs (Intel Xeon).", "r²SCAN+rVV10 single point with independent-particle optics (10 atoms, 4×4×4 k-mesh, 158 bands, k·p interpolation between the k-points): 85 s on 4 vCPUs (Intel Xeon).", "r²SCAN+rVV10 single point with independent-particle optics (10 atoms, 4×4×4 k-mesh, 1 k-point for the optics, 54 empty bands): 79 s on 4 vCPUs (Intel Xeon).", "Together these used 43 vCPU-minutes."]}}